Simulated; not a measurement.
{"formula": "BiPdSnO6", "space_group": "P-31c", "property": "orbital make-up of the electronic states", "method": {"name": "r²SCAN, with Löwdin's projections of the states", "program": "our DFT code", "known_error": "In our tests on 61 crystals, our DFT code and VASP agreed within 0.05 eV on a centre and 1 point on a share nine times in ten, but another choice of orbitals often changes a share by 10 to 60% of itself, and typically moves a centre by 0.1 eV, or by 0.3 for an early metal's d and 0.7 for a metal's p."}, "notes": ["Our DFT code projects the states on free atoms' orbitals, made orthogonal by Löwdin's method, and our own script averages over energy, so counts and shares are approximate.", "A shell's centre is the mean energy of the middle 80% of its filled states, over all its element's atoms, and its marks are the means around their 10% and 90% points. Its count includes its share of the bonds, so a formally empty shell has one too.", "What a shell has below the lowest energy that is counted, as in the 2s bands of N, O and F, is left out, so its count can be short.", "Energies are from the Fermi level, and states are counted down to −12 eV, or −17 for Bi 6s and Sn 5s. A shell may have gaps between its marks, so its centre is a mean and needn't be a level. Weight in a distant band can pull a mark far out, and the centre too.", "Densities of states are of both spins, and are converged to about 5%, except beside narrow peaks and in dips. Those at the Fermi level are averaged over about 0.1 eV, so beside a steep edge they take in its tail.", "The rest of the states lies in shells that aren't named, such as most elements' outer s, or in no orbital, as between the atoms. Most metals' empty p shells aren't projected on, so their neighbours' counts and shares take in part of that weight.", "These states are calculated without spin–orbit coupling, which would split Bi 6p and Sn 5p."], "structure": {"cell": {"a": 5.279, "c": 9.421}, "sites": [["Bi", "2b", 0, 0, 0], ["Pd", "2c", "1/3", "2/3", 0.25], ["Sn", "2d", "2/3", "1/3", 0.25], ["O", "12i", 0.0105, 0.3626, 0.1328]], "relaxed_in": "r²SCAN", "starting_structure": "a calculated one from the Alexandria database"}, "values": {"filled_shells": {"Bi 6s": {"electrons_per_atom": 1.5, "centre_eV": -8.93, "lower_mark_eV": -10.2, "upper_mark_eV": -1.3}, "Bi 6p": {"electrons_per_atom": 1.2, "centre_eV": -4.62, "lower_mark_eV": -6.7, "upper_mark_eV": -2.3}, "Pd 4d": {"electrons_per_atom": 7.8, "centre_eV": -4.23, "lower_mark_eV": -6.5, "upper_mark_eV": -1.1}, "Sn 5s": {"electrons_per_atom": 0.6, "centre_eV": -6.64, "lower_mark_eV": -8.0, "upper_mark_eV": -3.5}, "Sn 5p": {"electrons_per_atom": 0.9, "centre_eV": -4.46, "lower_mark_eV": -6.4, "upper_mark_eV": -2.0}, "O 2p": {"electrons_per_atom": 4.9, "centre_eV": -3.2, "lower_mark_eV": -6.4, "upper_mark_eV": -1.0}}, "states_at_the_fermi_level_per_eV_per_atom": 0.39, "mean_states_per_eV_per_atom_in_ranges_from_the_fermi_level": {"−1.5 to 0 eV": 0.55, "−0.3 to 0 eV": 0.34, "0 to 0.3 eV": 0.27, "0 to 1.5 eV": 0.084}, "shares_at_the_fermi_level_percent": {"O 2p": 63, "Bi 6s": 16, "Pd 4d": 12, "Sn 5p": 1, "Bi 6p": 1, "Sn 5s": 1, "the rest": 5}, "states_at_the_fermi_level_per_eV_per_atom_of_its_element": {"Bi 6s": 0.56, "Bi 6p": 0.03, "Pd 4d": 0.43, "Sn 5s": 0.021, "Sn 5p": 0.047, "O 2p": 0.37}}, "ground_state": {"method": "r²SCAN", "program": "our DFT code", "energy_above_hull_meV_per_atom": 106, "magnetic_order": "none"}, "notes_on_the_results": {"notes": ["Within 1.5 eV of the Fermi level the density of states, per eV and atom and averaged over about 0.1 eV, is highest (1.00) at the lower end of that range. Unaveraged, it is under 0.002, as in a gap or a very light band, from about +0.52 to +1.37 eV."]}, "run_times": {"this_property": ["Our DFT code, r²SCAN single point with density of states (18 atoms, 256 k-points, 1,372-point k-mesh for the density of states): 22 s on 16 vCPUs (AMD EPYC)."]}}